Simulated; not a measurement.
{"formula": "WC", "space_group": "P-6m2", "property": "the elastic constants, and the bulk, shear and Young's moduli, in a hybrid", "method": {"name": "small strains in a hybrid, starting from the crystal as relaxed in HSEsol", "program": "dft", "run_in": "HSEsol", "as_run": ["The DFT code strained the relaxed crystal in HSEsol. Its stresses are corrected for a coarse k-mesh by runs of r²SCAN. r²SCAN has next to no gap there, so that correction is rough."], "in_general": "The crystal is strained slightly along each independent direction, in the hybrid that relaxed it and its own magnetic order. Each cell's atoms are relaxed on a coarse k-mesh, and r²SCAN's change of stress on a fine one corrects for that, except in a magnetic or correlated insulator, or where a strain nearly closes r²SCAN's gap. The moduli are Hill's means at 0 K. The DFT code relaxes the crystal and each strained cell's atoms, and gives the stresses. Our own scripts combine them and fit the constants."}, "caution": "Some of these results are doubtful; see the notes after them.", "structure": {"cell": {"a": 2.885, "c": 2.815}, "sites": [["W", "1a", 0, 0, 0], ["C", "1d", "1/3", "2/3", 0.5]], "relaxed_in": "HSEsol", "starting_structure": "a measured one from the Crystallography Open Database"}, "values": {"bulk_modulus_in_GPa": 441, "shear_modulus_in_GPa": 329, "Young's_modulus_in_GPa": 790}, "notes_on_the_results": {"notes": ["The DFT code strained the relaxed crystal in HSEsol. Its stresses are corrected for a coarse k-mesh by runs of r²SCAN. r²SCAN has next to no gap there, so that correction is rough.", "Elastic constants in GPa (atoms relaxed under strains of about 2%, x along a and y in the plane of a and b): C₁₁ = 806, C₁₂ = 267, C₁₃ = 187, C₃₃ = 1094, C₄₄ = 356.", "A polycrystal, by Hill's mean: bulk modulus 441 GPa, shear modulus 329 GPa, Young's modulus 790 GPa, Poisson's ratio 0.20.", "With 4,096 k-points on the coarse mesh in place of 2,744, the bulk and shear moduli are 441 and 329 GPa, and single strains' stiffnesses move by up to 1%.", "Held at the hybrid's lattice and not its own, and with its atoms relaxed, r²SCAN gives a bulk modulus of 450 GPa and a shear modulus of 317 GPa."], "on_the_method": {"caveats": ["With 4,096 k-points on the coarse mesh in place of 2,744, the bulk and shear moduli are 441 and 329 GPa, and single strains' stiffnesses move by up to 1%."]}}, "run_times": {"this_calculation": ["r²SCAN relaxation in a fixed cell for the elastic constants, 5 runs (2 atoms, 22,736 k-points): from 4 s (1 step) to 59 s (3 steps) on 16 vCPUs, summing to 1.8 min.", "HSEsol relaxation in a fixed cell for the elastic constants, 4 runs (2 atoms, 14×14×14 k-mesh): from 31 s (1 step) to 11 min (4 steps) on 16 vCPUs, summing to 16 min.", "r²SCAN single point for the elastic constants, 10 runs (2 atoms): from 2 s (14×14×14 k-mesh) to 16 s (22,736 k-points) on 4 vCPUs, summing to 67 s.", "r²SCAN single point for the elastic constants, 2 runs (2 atoms, 22,736 k-points): 9 to 14 s each on 16 vCPUs (AMD EPYC).", "HSEsol single point for the elastic constants, 4 runs (2 atoms, 16×16×16 k-mesh): 71 s to 5.8 min each on 16 vCPUs, summing to 13 min.", "Together these used 8.3 vCPU-hours."]}}